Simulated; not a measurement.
{"formula": "Mg3(PO4)2", "space_group": "P2_1/c", "property": "Bader charges", "method": {"name": "r²SCAN, with Bader's analysis of the density", "program": "our DFT code", "known_error": "In our tests on over 100 crystals, our DFT code's and VASP's mean charges of an element differed by 0.01 e in the median, and by about 0.3 e at most, in perchlorates, where our DFT code's match a calculation with all the electrons."}, "notes": ["A Bader charge is not an oxidation state: in a salt it's usually smaller, and in an alloy it also counts how the atoms share the space.", "Our own script averages the atoms' charges, and gives any maximum of the density on a bond between two like atoms of a non-metal or metalloid to those atoms.", "The remaining notes are on the crystal's structure and ground state.", "A crystal with this formula and space group has been made, but this one began from another, predicted structure, and needn't have the same arrangement of atoms.", "The gap in r²SCAN is typically 20 to 30% too narrow, by our tests."], "caution": "The crystal's structure or ground state is in some doubt; see the notes after the results.", "structure": {"cell": {"a": 5.545, "b": 9.137, "c": 5.7, "beta": 106.91}, "sites": [["Mg", "2a", 0, 0, 0], ["Mg", "4e", 0.3539, 0.1408, 0.6004], ["P", "4e", 0.2275, 0.6413, 0.0692], ["O", "4e", 0.0082, 0.2379, 0.497], ["O", "4e", 0.2343, 0.5308, 0.2766], ["O", "4e", 0.2558, 0.5418, 0.8536], ["O", "4e", 0.4721, 0.7317, 0.1308]], "relaxed_in": "r²SCAN", "starting_structure": "a calculated one from the Alexandria database"}, "values": {"mean_charges_e": {"Mg": 1.78, "P": 3.86, "O": -1.63}, "mean_basin_volumes_Å3": {"Mg": 4.9, "P": 2.7, "O": 14.7}}, "ground_state": {"method": "r²SCAN", "program": "our DFT code", "energy_above_hull_meV_per_atom": 53, "magnetic_order": "none"}, "notes_on_the_results": {"notes": ["The remaining notes are on the crystal's structure and ground state.", "The crystal lies 53 meV per atom above another structure of this formula, a measured one (COD 2017953) in space group P2_1/c too but with its atoms arranged differently."]}, "run_times": {"this_property": ["Our DFT code, r²SCAN single point with Bader charges (26 atoms, 144 k-points): 16 s on 16 vCPUs (Intel Xeon)."]}}